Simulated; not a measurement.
{"formula": "In2Te3", "space_group": "Imm2", "property": "surface energy and band edges", "of": {"face": "(0 1 0)", "termination": "In, with Te at 0.14 Å beneath it as cut"}, "method": {"name": "r²SCAN+rVV10 on a slab, with HSE06 for the band edges that are marked so", "program": "dft", "known_error": "In our tests on ten faces, ionisation energies were on average 0.4 eV off in HSE06 and 0.8 in r²SCAN, and up to 1.1 and 1.7 too low (MgO), and seven faces' affinities 0.3 and 0.4 eV off on average, and up to 0.9 and 1.2; the surface energy is untested."}, "notes": ["The cut breaks 7.3 In–Te (2.83 Å) bonds per nm², for the two new faces together.", "The slab is bare and stoichiometric. A learned potential (PET-OMat) chose its cut and starting positions, from which r²SCAN+rVV10 relaxed it, with its middle held. A reconstruction may have been missed.", "The values leave out spin–orbit coupling.", "The remaining notes are on the crystal's structure and ground state.", "Without spin–orbit coupling, a narrow gap in r²SCAN+rVV10 of a compound of Sb, Te, Hg or Tl can be too wide as well as too narrow."], "caution": "The crystal's structure or ground state is in some doubt; see the notes after the results.", "values": {"surface_energy_J_per_m2": 0.51, "ionisation_energy_eV": 5.18, "electron_affinity_eV": 4.62, "ionisation_energy_hse06_eV": 5.45, "electron_affinity_hse06_eV": 4.52, "gap_at_face_eV": 0.56, "tensile_surface_stress_averaged_over_directions_N_per_m": 0.4, "outer_atoms_move_out_from_slab_middle_A": {"In": -0.41}}, "structure": {"cell": {"a": 4.377, "b": 13.178, "c": 6.247}, "sites": [["In", "4d", 0, 0.16, 0], ["Te", "2a", 0, 0, 0.2784], ["Te", "4d", 0, 0.3502, 0.2085]], "relaxed_in": "r²SCAN+rVV10", "starting_structure": "a calculated one from the Materials Project", "slab": {"atoms": 15, "thickness_A": 19.8, "surface_cell": {"a": 4.38, "b": 6.25, "gamma": 90.0}}}, "ground_state": {"method": "r²SCAN+rVV10", "program": "dft", "energy_above_hull_meV_per_atom": 9, "magnetic_order": "none"}, "notes_on_the_results": {"notes": ["Another cut of this face gives 0.61 J/m².", "The remaining notes are on the crystal's structure and ground state.", "The crystal lies 9 meV per atom above another structure of this formula, one from our own calculations in space group Cc."]}, "run_times": {"this_property": ["The learned potential PET-OMat, first guess at the structure, which DFT may not use (5 atoms): 11 s on 4 vCPUs (AMD EPYC).", "The learned potential PET-OMat, screening and relaxations of candidate slabs, 3 runs (at most 128 atoms): from 33 s (1 face) to 3.7 min (14 faces) on 16 vCPUs, summing to 5.0 min.", "r²SCAN+rVV10 relaxation in a fixed cell, 8 runs (cell with vacuum): from 20 s (10 atoms, 24 k-points, 6 steps) to 61 s (30 atoms, 12 k-points, 8 steps) on 16 vCPUs (AMD EPYC), summing to 5.2 min.", "r²SCAN+rVV10 single point, 8 runs: from 13 s (10 atoms, 126 k-points) to 39 s (35 atoms, 15 k-points, cell with vacuum) on 16 vCPUs (AMD EPYC), summing to 3.1 min.", "r²SCAN+rVV10 single point, 8 runs: from 10 s (10 atoms, 12 k-points, cell with vacuum) to 27 s (20 atoms, 8 k-points, cell with vacuum) on 4 vCPUs (AMD EPYC), summing to 2.5 min.", "r²SCAN+rVV10 single point with band energies, 4 runs (cell with vacuum): from 22 s (15 atoms, 35 k-points, bands at 26 k-points) to 72 s (30 atoms, 21 k-points, bands at 21 k-points) on 16 vCPUs (AMD EPYC), summing to 3.6 min.", "r²SCAN+rVV10 single point with band energies, 2 runs (5 atoms, bands at 1 k-point): 7 s (72 k-points) and 8 s (135 k-points) on 4 vCPUs (AMD EPYC).", "HSE06 single point with band energies (5 atoms, 72 k-points, bands at 3 k-points): 24 s on 16 vCPUs (AMD EPYC).", "HSE06 single point, 4 runs (cell with vacuum): from 15 s (10 atoms, 12 k-points) to 2.3 min (25 atoms, 9 k-points) on 16 vCPUs, summing to 4.2 min.", "Together these used 5.9 vCPU-hours.", "These runs were for 4 cuts of its faces together."]}}